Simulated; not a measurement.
{"step": "Ru(CH2CHCHCH2)* → Ru* + CH2CHCHCH2*", "face": "Ru(0001)", "about": "Part of a network of reactions for the thermal atomic layer deposition of Ru on itself. The slab was cut from the crystal at rev-vdW-DF2's lattice (a = 2.711, c = 4.276 Å), and is 6.4 Å thick, with its lowest 50% of atoms held. In rev-vdW-DF2's tests of this slab with Cl, CO and an adatom, a finer k-mesh than the energies' moved an energy of adsorption by up to 0.01 eV (0.5%), a wider cell (where the site was the same) by 0.01 eV (0.6%), and more held layers by 0.07 eV (3.3%), where the percentages are of those energies' mean size.", "method": "Plane-wave PAW DFT in our DFT code. rev-vdW-DF2 made the structures and vibrations, from starts that learned potentials proposed, and r²SCAN+rVV10, optB88-vdW and RPBE are single points on those structures. optB88-vdW is close kin to rev-vdW-DF2, so their agreement shows little, and RPBE has no dispersion, so it binds large fragments too weakly. A star marks what is adsorbed. Each fragment is alone in its cell on a clean face, where a film that grows is crowded and rough. Energies are electronic, with no zero-point energy unless they say so. The slab is Ru64, with its lowest 32 atoms held, in a cell of 1.02 nm² by 22.5 Å, with a dipole correction. Its k-mesh is 2×2 shifted for structures and 3×3 shifted for energies, which are extrapolated from a Gaussian smearing of 0.2 eV. Each energy had a search for lower electronic states. rev-vdW-DF2's also tested for a magnet, and the other methods have spin only where it found one. Wavenumbers are with the slab held still, so by the reduced mass the stretch of a bond to one of its atoms is too low, by up to about half where that atom is much the lighter. Reactants and products are each at their lowest found, and apart, from runs that aren't among those timed here. Atoms count as bonded within 1.22 times the sum of their covalent radii plus 0.1 Å, and hollows of different stacking aren't told apart.", "search": "The learned potential PET-MAD began 32 scans, and refined the lowest, which it also tried at 24 other places. Another learned potential climbed from 32 copies of the lowest tops. DFT tried 2 of the lowest paths, and a lower one may exist. Moves between sites and conformers are taken to be faster than the step. One calculator jumped between all these structures, which is the likely cause of any warning on its trajectory's energy.", "known_errors": ["Against 15 barriers of small molecules on Ru, Rh, Ir and NiAl, derived from measurements (three are those of functionals that match molecular beams, one of them RPBE), the mean absolute error was 0.41 eV (46% of the mean size) in rev-vdW-DF2, 0.50 (55%) in r²SCAN+rVV10, 0.35 (39%) in optB88-vdW and 0.16 (18%) in RPBE. On average rev-vdW-DF2 put the 7 from the gas 0.56 eV (77%) too low, the 5 splittings on the surface 0.29 eV (31%) too low and the 3 recombinations 0.28 eV (22%) too high. In rev-vdW-DF2, 29 differences between them of over 0.2 eV (0.87 on average) were 58% off, and 86% had the right sign. So rev-vdW-DF2 missed our pass mark (0.2 eV and 25%, with differences under 50% off and 85% right in sign). RPBE met it. Trends between faces are barely tested. No measured case had a halogen, a precursor or a large ligand, or was on Mo or a silicide.", "In all 26 whole reactions that were checked against tabulated enthalpies (of metal halides, carbonyls and RuO₄), all four methods put the way from the gaseous precursor to the film too far uphill, by a mean 1.6 to 1.9 eV a molecule (47% to 57% of the mean size). Their spread doesn't show this error, and how it's shared among the steps is unknown.", "A random 162 steps were searched again on PET-MAD alone, about three times as hard and from another seed. In rev-vdW-DF2 its top was over 0.1 eV lower (about 14% of a typical barrier) in 24, and that much higher in 11. Only 10 of the lower ones were converged saddles that lead to the products, and those were at most 0.5 eV lower.", "As a test of the program alone, VASP made r²SCAN+rVV10 single points on the same structures for 1099 steps of smaller fragments without spin. Its barriers differed from our DFT code's by a mean 0.004 eV (0.6% of their mean size), and by at most 0.03."], "outcome": "The top is a saddle that was converged on DFT's forces, with a negative curvature along its mode. DFT relaxations from its two sides gave the structures before and after it. Those could stop at 0.05 eV/Å, so either may be a shelf and no true minimum.", "top_above_the_reactants_eV": {"rev-vdW-DF2": 0.42, "r²SCAN+rVV10": 0.46, "optB88-vdW": 0.44, "RPBE": 0.73, "range": "0.31 eV, 60% of their mean size (0.04 eV without RPBE)"}, "reaction_energy_eV": {"rev-vdW-DF2": -0.19, "r²SCAN+rVV10": -0.18, "optB88-vdW": -0.14, "RPBE": 0.12, "range": "0.31 eV, 197% of their mean size (0.05 eV without RPBE)", "signs": "differ, but only by RPBE's"}, "rates": {"about": "By transition-state theory, at kT/h over the highest in free energy of the top and the two sides, with no tunnelling, diffusion or count of equivalent paths. Where two fragments meet, a constant is per site, and is to be multiplied by both coverages. The adsorbate's atoms vibrate harmonically on a rigid slab, with imaginary modes and those under 50 cm⁻¹ raised to that, which understates the entropy of what is loosely bound.", "°C": [200, 300, 400], "forward": {"rev-vdW-DF2_zero_point_change_to_the_top_eV": -0.04, "rev-vdW-DF2_prefactor_over_the_top_at_300_°C_per_s": "3.5e+12", "log10_rate_constant_per_s": {"rev-vdW-DF2": [8.5, 9.2, 9.7], "r²SCAN+rVV10": [8.1, 8.9, 9.5], "optB88-vdW": [8.3, 9.1, 9.6], "RPBE": [5.2, 6.5, 7.5], "range": [3.3, 2.7, 2.2], "range_without_RPBE": [0.4, 0.3, 0.2]}}, "backward": {"rev-vdW-DF2_zero_point_change_to_the_top_eV": -0.01, "rev-vdW-DF2_prefactor_over_the_top_at_300_°C_per_s": "4.1e+12", "log10_rate_constant_per_s": {"rev-vdW-DF2": [6.2, 7.3, 8.1], "r²SCAN+rVV10": [5.8, 7.0, 7.9], "optB88-vdW": [6.5, 7.6, 8.4], "RPBE": [6.2, 7.4, 8.2], "range": [0.7, 0.6, 0.5], "range_without_RPBE": [0.7, 0.6, 0.5]}}}, "in_rev-vdW-DF2": {"apart": {"Ru(CH2CHCHCH2)*": "Ru to 3 Ru; C to 3 Ru", "Ru*": "Ru to 3 Ru", "CH2CHCHCH2*": "C to 1 Ru (×2); C to 3 Ru (×2)"}, "along_the_path": {"before": {"eV_against_the_top_on_the_structures_mesh": -0.18, "parting_Ru1–C2_Å": 2.07, "bonded": "Ru to 4 Ru; C to 1 Ru (×2); C to 2 Ru; H to 1 Ru"}, "top": {"eV_against_the_top_on_the_structures_mesh": 0.0, "parting_Ru1–C2_Å": 2.27, "bonded": "Ru to 4 Ru; C to 1 Ru (×3); C to 2 Ru; H to 1 Ru"}, "after": {"eV_against_the_top_on_the_structures_mesh": -0.29, "parting_Ru1–C2_Å": 3.32, "bonded": "Ru to 3 Ru; C to 1 Ru (×2); C to 3 Ru"}}, "at_the_top": {"bonds_to_the_slab_Å": {"Ru1–Ru(s)": [2.3, 2.32, 2.7, 3.0], "C2–Ru(s)": [2.46], "C5–Ru(s)": [2.21], "C7–Ru(s)": [2.17], "C9–Ru(s)": [2.25, 2.38], "H10–Ru(s)": [2.01]}, "own_bonds_Å": {"Ru1–C2": 2.27, "C2–C5": 1.46, "C5–C7": 1.47, "C7–C9": 1.45}, "bader_charge_e": -0.43, "bader_charges_e": {"Ru1": 0.06, "C2": -0.23, "C5": -0.1, "C7": -0.1, "C9": -0.25}, "work_function_eV": {"clean": 5.3, "with_it": 4.3}, "d_band_centre_of_the_bonded_atoms_when_clean_eV": -1.46, "largest_move_of_a_slab_atom_Å": 0.21, "wavenumbers_cm-1": "123i 87 105 130 161 205 267 312 323 369 479 552 621 710 777 785 851 910 1006 1025 1056 1116 1165 1308 1331 1353 1369 2522 2869 2948 2961 2977 3030", "structure_Å": "Ru1 0.00 0.00 1.71; C2 1.86 0.95 2.59; H3 2.15 -0.02 3.03; H4 1.12 1.51 3.19; C5 2.99 1.79 2.21; H6 2.89 2.85 2.48; C7 4.39 1.33 2.17; H8 5.12 1.94 2.71; C9 4.73 -0.04 1.86; H10 3.88 -0.79 1.99; H11 5.64 -0.46 2.32; Ru(s) 1.03 -1.16 0.00; Ru(s) -0.49 1.52 0.02; Ru(s) 2.21 1.35 0.19; Ru(s) -1.87 -1.07 0.07; Ru(s) 4.96 1.30 0.08; Ru(s) 3.62 -1.06 0.01"}}, "run_times": ["a search for a fragment's poses with the learned potential PET-MAD (75 atoms): 792 s on 16 vCPUs (AMD EPYC).", "a search for a step's saddles with the learned potential PET-MAD (75 atoms): 2,052 s on 16 vCPUs (AMD EPYC).", "rev-vdW-DF2 search for a saddle and its ends in our DFT code, with the learned potential PET-MAD choosing the steps (75 atoms): 625 s on 16 vCPUs (AMD EPYC).", "rev-vdW-DF2 relaxation of a slab in our DFT code (64 atoms): 29 s on 16 vCPUs (AMD EPYC).", "rev-vdW-DF2 single point on a slab in our DFT code, with a search for lower electronic states, 3 runs (64 to 75 atoms): 16 to 327 s each on 16 vCPUs (AMD EPYC).", "r²SCAN+rVV10 single point on a slab in our DFT code, with a search for lower electronic states, 2 runs (64 to 75 atoms): 130 to 259 s each on 16 vCPUs (AMD EPYC, Intel Xeon).", "optB88-vdW single point on a slab in our DFT code, with a search for lower electronic states, 2 runs (64 to 75 atoms): 32 to 68 s each on 16 vCPUs (AMD EPYC).", "RPBE single point on a slab in our DFT code, with a search for lower electronic states, 2 runs (64 to 75 atoms): 24 to 35 s each on 16 vCPUs (AMD EPYC).", "searches for saddles and their ends with a learned potential, and not DFT (75 atoms): 22 s on one shared H100.", "rev-vdW-DF2 force constants of an adsorbate by finite differences in our DFT code, 2 runs (75 atoms): 485 to 499 s each on 16 vCPUs (AMD EPYC)."]}